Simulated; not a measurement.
{"material": "amorphous Si₀.₆Ge₀.₄O₂ on GaN", "family": "amorphous insulators on GaN and silicon carbide", "design": {"channel": "GaN", "host": "Si", "guest": "Ge", "share": 0.4, "nitrogen": 0}, "what": "one periodic stack of amorphous Si₀.₆Ge₀.₄O₂ and GaN(0001), with two interfaces", "formula": "Ga120Ge16H18N120O89Si24", "method": "Quenched from the melt with the learned potential PET-MAD, and partly relaxed in r²SCAN with the channel's inner planes held. The barriers use this stack's line-up, HSE06 edges for the channel, and dielectric-dependent PBE0 edges for the vibrating glass. The channel is two mirrored halves, whose backs are capped with hydrogen and face each other across a gap.", "check_against_measurements": {"summary": "Barriers for holes were compared with 18 photoemission values from three groups, mostly of simple oxides on GaN. A change of insulator within one group's values was 0.63 eV off, against 1.03 eV for predicting no change, but among the metal oxides alone it was hardly better than predicting no change. Barriers for electrons failed the same check (1.6 eV off, no better than no change), and oxynitrides, the interface's own dipole and the other properties are unchecked.", "properties": {"barrier for holes": {"bar": "missed, with an error in a change of 0.63 eV, where 0.5 was allowed and predicting no change gives 1.03", "least_change_taken_as_resolved": "0.65 eV"}}, "failed": {"barrier for electrons": "an error in a change of 1.63 eV, against a bar of 0.50 and 1.60 for predicting no change"}}, "known_limit": "Against 12 measured cases on GaN and SiC, ten of this method's conduction edges were within about 0.8 eV, as often high as low. MgO's was about 3 eV too low, and that of an oxide of Al and Ti 1.5 eV too high. So a change in the barrier for electrons between insulators was no better than predicting none.", "caveats": ["By our own rule, a cell is partly crystallised if its cations' strongest Bragg peak is over half a perfect crystal's. Glassy ones have 0.15 to 0.4 of it, and some lie between.", "The hybrid's gaps of these glasses can miss those of real films by about 2 eV either way. Silica's is 9.9 eV against a measured 8.9 (Afanas'ev and Stesmans, 2000), and MgO's barriers on GaN are 2.3 eV for holes and 0.1 for electrons, against a measured 1.2 and 2.8 (Supardan and colleagues, 2019)."], "against_photoemission": "This very pair wasn't compared. In the check's SiO₂ on GaN, the barrier for holes is within 0.1 eV of the median of 2 series of measurements (whose values span 1.2 eV). This design may miss by another amount.", "quench_ps": 13.8, "partly_crystallised": false, "strongest_bragg_peak_of_the_cations": 0.224, "barriers_ev": {"electrons": 2.091, "holes": 3.296}, "r2scan_gap_at_one_k_point_ev": 1.385, "largest_force_left_ev_angstrom": 0.106, "structure_from_learned_potential": {"lattice_angstrom": [[9.567, 5.524, 0.0], [-9.567, 5.524, 0.0], [0.0, 0.0, 48.583]], "sites_fractional": [["Ga", 0.0097, 0.4999, 0.5772], ["Ga", 0.1628, 0.8309, 0.5786], ["Ga", 0.9984, 0.0029, 0.577], ["Ga", 0.1666, 0.3343, 0.5771], ["Ga", 0.3337, 0.673, 0.5765], ["Ga", 0.3302, 0.1645, 0.5783], ["Ga", 0.5103, 0.503, 0.5778], ["Ga", 0.6707, 0.8318, 0.5783], ["Ga", 0.5006, 0.9954, 0.5767], ["Ga", 0.6754, 0.3256, 0.5769], ["Ga", 0.8343, 0.6659, 0.5759], ["Ga", 0.8248, 0.1754, 0.5756], ["N", 0.1655, 0.6703, 0.5627], ["N", 0.3309, 0.9981, 0.5663], ["N", 0.1699, 0.167, 0.5636], ["N", 0.3388, 0.5032, 0.566], ["N", 0.5051, 0.8317, 0.5641], ["N", 0.5028, 0.3282, 0.5667], ["N", 0.6715, 0.6682, 0.5624], ["N", 0.8313, 0.0064, 0.5656], ["N", 0.6577, 0.1597, 0.5603], ["N", 0.8381, 0.4999, 0.5659], ["N", 0.9974, 0.8341, 0.5644], ["N", 0.9993, 0.3306, 0.5633], ["Ga", 0.1664, 0.6675, 0.5235], ["Ga", 0.333, 0.9997, 0.5249], ["Ga", 0.1673, 0.1667, 0.5239], ["Ga", 0.3345, 0.5008, 0.5248], ["Ga", 0.5013, 0.8332, 0.5241], ["Ga", 0.5001, 0.3321, 0.5249], ["Ga", 0.6671, 0.6673, 0.5233], ["Ga", 0.8325, 0.0006, 0.5247], ["Ga", 0.6655, 0.1656, 0.522], ["Ga", 0.8344, 0.5001, 0.5243], ["Ga", 0.0001, 0.8336, 0.5241], ["Ga", 0.0, 0.3328, 0.5236], ["N", 0.0, 0.5, 0.5109], ["N", 0.1667, 0.8333, 0.5109], ["N", 0.0, 0.0, 0.5109], ["N", 0.1667, 0.3333, 0.5109], ["N", 0.3333, 0.6667, 0.5109], ["N", 0.3333, 0.1667, 0.5109], ["N", 0.5, 0.5, 0.5109], ["N", 0.6667, 0.8333, 0.5109], ["N", 0.5, 0.0, 0.5109], ["N", 0.6667, 0.3333, 0.5109], ["N", 0.8333, 0.6667, 0.5109], ["N", 0.8333, 0.1667, 0.5109], ["Ga", 0.0, 0.5, 0.4706], ["Ga", 0.1667, 0.8333, 0.4706], ["Ga", 0.0, 0.0, 0.4706], ["Ga", 0.1667, 0.3333, 0.4706], ["Ga", 0.3333, 0.6667, 0.4706], ["Ga", 0.3333, 0.1667, 0.4706], ["Ga", 0.5, 0.5, 0.4706], ["Ga", 0.6667, 0.8333, 0.4706], ["Ga", 0.5, 0.0, 0.4706], ["Ga", 0.6667, 0.3333, 0.4706], ["Ga", 0.8333, 0.6667, 0.4706], ["Ga", 0.8333, 0.1667, 0.4706], ["N", 0.1667, 0.6667, 0.4574], ["N", 0.3333, 1.0, 0.4574], ["N", 0.1667, 0.1667, 0.4574], ["N", 0.3333, 0.5, 0.4574], ["N", 0.5, 0.8333, 0.4574], ["N", 0.5, 0.3333, 0.4574], ["N", 0.6667, 0.6667, 0.4574], ["N", 0.8333, 1.0, 0.4574], ["N", 0.6667, 0.1667, 0.4574], ["N", 0.8333, 0.5, 0.4574], ["N", 0.0, 0.8333, 0.4574], ["N", 1.0, 0.3333, 0.4574], ["Ga", 0.1667, 0.6667, 0.4171], ["Ga", 0.3333, 1.0, 0.4171], ["Ga", 0.1667, 0.1667, 0.4171], ["Ga", 0.3333, 0.5, 0.4171], ["Ga", 0.5, 0.8333, 0.4171], ["Ga", 0.5, 0.3333, 0.4171], ["Ga", 0.6667, 0.6667, 0.4171], ["Ga", 0.8333, 1.0, 0.4171], ["Ga", 0.6667, 0.1667, 0.4171], ["Ga", 0.8333, 0.5, 0.4171], ["Ga", 0.0, 0.8333, 0.4171], ["Ga", 1.0, 0.3333, 0.4171], ["N", 0.0, 0.5, 0.404], ["N", 0.1667, 0.8333, 0.404], ["N", 0.0, 0.0, 0.404], ["N", 0.1667, 0.3333, 0.404], ["N", 0.3333, 0.6667, 0.404], ["N", 0.3333, 0.1667, 0.404], ["N", 0.5, 0.5, 0.404], ["N", 0.6667, 0.8333, 0.404], ["N", 0.5, 0.0, 0.404], ["N", 0.6667, 0.3333, 0.404], ["N", 0.8333, 0.6667, 0.404], ["N", 0.8333, 0.1667, 0.404], ["Ga", 0.0, 0.5, 0.3637], ["Ga", 0.1667, 0.8333, 0.3637], ["Ga", 0.0, 0.0, 0.3637], ["Ga", 0.1667, 0.3333, 0.3637], ["Ga", 0.3333, 0.6667, 0.3637], ["Ga", 0.3333, 0.1667, 0.3637], ["Ga", 0.5, 0.5, 0.3637], ["Ga", 0.6667, 0.8333, 0.3637], ["Ga", 0.5, 0.0, 0.3637], ["Ga", 0.6667, 0.3333, 0.3637], ["Ga", 0.8333, 0.6667, 0.3637], ["Ga", 0.8333, 0.1667, 0.3637], ["N", 0.1667, 0.6667, 0.3505], ["N", 0.3333, 1.0, 0.3505], ["N", 0.1667, 0.1667, 0.3505], ["N", 0.3333, 0.5, 0.3505], ["N", 0.5, 0.8333, 0.3505], ["N", 0.5, 0.3333, 0.3505], ["N", 0.6667, 0.6667, 0.3505], ["N", 0.8333, 1.0, 0.3505], ["N", 0.6667, 0.1667, 0.3505], ["N", 0.8333, 0.5, 0.3505], ["N", 0.0, 0.8333, 0.3505], ["N", 1.0, 0.3333, 0.3505], ["H", 0.3333, 1.0, 0.3295], ["H", 0.1667, 0.1667, 0.3295], ["H", 0.3333, 0.5, 0.3295], ["H", 0.5, 0.8333, 0.3295], ["H", 0.6667, 0.6667, 0.3295], ["H", 0.6667, 0.1667, 0.3295], ["H", 0.8333, 0.5, 0.3295], ["H", 0.0, 0.8333, 0.3295], ["H", 1.0, 0.3333, 0.3295], ["Ga", 0.9993, 0.4964, 0.0009], ["Ga", 0.1593, 0.8241, 0.9983], ["Ga", 0.0062, 1.0, 0.0], ["Ga", 0.1649, 0.3333, 0.9983], ["Ga", 0.3308, 0.6634, 0.9998], ["Ga", 0.3296, 0.1654, 0.9989], ["Ga", 0.4953, 0.4971, 0.0006], ["Ga", 0.6657, 0.833, 0.0054], ["Ga", 0.4919, 0.0001, 0.9976], ["Ga", 0.6664, 0.3313, 0.0022], ["Ga", 0.8329, 0.6672, 0.9979], ["Ga", 0.8316, 0.172, 0.9991], ["N", 0.1657, 0.6639, 0.0143], ["N", 0.3245, 0.9964, 0.0122], ["N", 0.1685, 0.17, 0.0135], ["N", 0.331, 0.4984, 0.0134], ["N", 0.499, 0.8354, 0.0121], ["N", 0.4962, 0.3299, 0.0139], ["N", 0.6645, 0.6653, 0.0132], ["N", 0.8352, 0.0017, 0.0113], ["N", 0.6598, 0.16, 0.0135], ["N", 0.834, 0.5023, 0.0131], ["N", 0.9964, 0.8291, 0.0133], ["N", 0.999, 0.3301, 0.0139], ["Ga", 0.1665, 0.6666, 0.0534], ["Ga", 0.3316, 0.9995, 0.0524], ["Ga", 0.1681, 0.1682, 0.053], ["Ga", 0.3323, 0.4993, 0.0531], ["Ga", 0.498, 0.8338, 0.0533], ["Ga", 0.4987, 0.3321, 0.0535], ["Ga", 0.6669, 0.6649, 0.0537], ["Ga", 0.8357, 0.0022, 0.0532], ["Ga", 0.6653, 0.165, 0.0532], ["Ga", 0.8343, 0.5012, 0.0531], ["Ga", 1.0, 0.8323, 0.0529], ["Ga", 0.0008, 0.3333, 0.0533], ["N", 0.0, 0.5, 0.0666], ["N", 0.1667, 0.8333, 0.0666], ["N", 0.0, 0.0, 0.0666], ["N", 0.1667, 0.3333, 0.0666], ["N", 0.3333, 0.6667, 0.0666], ["N", 0.3333, 0.1667, 0.0666], ["N", 0.5, 0.5, 0.0666], ["N", 0.6667, 0.8333, 0.0666], ["N", 0.5, 0.0, 0.0666], ["N", 0.6667, 0.3333, 0.0666], ["N", 0.8333, 0.6667, 0.0666], ["N", 0.8333, 0.1667, 0.0666], ["Ga", 0.0, 0.5, 0.1069], ["Ga", 0.1667, 0.8333, 0.1069], ["Ga", 0.0, 0.0, 0.1069], ["Ga", 0.1667, 0.3333, 0.1069], ["Ga", 0.3333, 0.6667, 0.1069], ["Ga", 0.3333, 0.1667, 0.1069], ["Ga", 0.5, 0.5, 0.1069], ["Ga", 0.6667, 0.8333, 0.1069], ["Ga", 0.5, 0.0, 0.1069], ["Ga", 0.6667, 0.3333, 0.1069], ["Ga", 0.8333, 0.6667, 0.1069], ["Ga", 0.8333, 0.1667, 0.1069], ["N", 0.1667, 0.6667, 0.1201], ["N", 0.3333, 1.0, 0.1201], ["N", 0.1667, 0.1667, 0.1201], ["N", 0.3333, 0.5, 0.1201], ["N", 0.5, 0.8333, 0.1201], ["N", 0.5, 0.3333, 0.1201], ["N", 0.6667, 0.6667, 0.1201], ["N", 0.8333, 1.0, 0.1201], ["N", 0.6667, 0.1667, 0.1201], ["N", 0.8333, 0.5, 0.1201], ["N", 0.0, 0.8333, 0.1201], ["N", 1.0, 0.3333, 0.1201], ["Ga", 0.1667, 0.6667, 0.1604], ["Ga", 0.3333, 1.0, 0.1604], ["Ga", 0.1667, 0.1667, 0.1604], ["Ga", 0.3333, 0.5, 0.1604], ["Ga", 0.5, 0.8333, 0.1604], ["Ga", 0.5, 0.3333, 0.1604], ["Ga", 0.6667, 0.6667, 0.1604], ["Ga", 0.8333, 1.0, 0.1604], ["Ga", 0.6667, 0.1667, 0.1604], ["Ga", 0.8333, 0.5, 0.1604], ["Ga", 0.0, 0.8333, 0.1604], ["Ga", 1.0, 0.3333, 0.1604], ["N", 0.0, 0.5, 0.1735], ["N", 0.1667, 0.8333, 0.1735], ["N", 0.0, 0.0, 0.1735], ["N", 0.1667, 0.3333, 0.1735], ["N", 0.3333, 0.6667, 0.1735], ["N", 0.3333, 0.1667, 0.1735], ["N", 0.5, 0.5, 0.1735], ["N", 0.6667, 0.8333, 0.1735], ["N", 0.5, 0.0, 0.1735], ["N", 0.6667, 0.3333, 0.1735], ["N", 0.8333, 0.6667, 0.1735], ["N", 0.8333, 0.1667, 0.1735], ["Ga", 0.0, 0.5, 0.2138], ["Ga", 0.1667, 0.8333, 0.2138], ["Ga", 0.0, 0.0, 0.2138], ["Ga", 0.1667, 0.3333, 0.2138], ["Ga", 0.3333, 0.6667, 0.2138], ["Ga", 0.3333, 0.1667, 0.2138], ["Ga", 0.5, 0.5, 0.2138], ["Ga", 0.6667, 0.8333, 0.2138], ["Ga", 0.5, 0.0, 0.2138], ["Ga", 0.6667, 0.3333, 0.2138], ["Ga", 0.8333, 0.6667, 0.2138], ["Ga", 0.8333, 0.1667, 0.2138], ["N", 0.1667, 0.6667, 0.227], ["N", 0.3333, 1.0, 0.227], ["N", 0.1667, 0.1667, 0.227], ["N", 0.3333, 0.5, 0.227], ["N", 0.5, 0.8333, 0.227], ["N", 0.5, 0.3333, 0.227], ["N", 0.6667, 0.6667, 0.227], ["N", 0.8333, 1.0, 0.227], ["N", 0.6667, 0.1667, 0.227], ["N", 0.8333, 0.5, 0.227], ["N", 0.0, 0.8333, 0.227], ["N", 1.0, 0.3333, 0.227], ["H", 0.3333, 1.0, 0.248], ["H", 0.1667, 0.1667, 0.248], ["H", 0.3333, 0.5, 0.248], ["H", 0.5, 0.8333, 0.248], ["H", 0.6667, 0.6667, 0.248], ["H", 0.6667, 0.1667, 0.248], ["H", 0.8333, 0.5, 0.248], ["H", 0.0, 0.8333, 0.248], ["H", 1.0, 0.3333, 0.248], ["O", 0.4814, 0.7054, 0.772], ["O", 0.0118, 0.8181, 0.6677], ["Ge", 0.7911, 0.1951, 0.6852], ["O", 0.4337, 0.6758, 0.8983], ["Ge", 0.865, 0.3139, 0.9368], ["Ge", 0.1623, 0.6374, 0.9498], ["O", 0.2189, 0.5474, 0.8658], ["O", 0.9436, 0.2073, 0.7005], ["O", 0.928, 0.3597, 0.6648], ["O", 0.0939, 0.167, 0.6595], ["Si", 0.0344, 0.1394, 0.6909], ["Si", 0.5874, 0.7907, 0.908], ["O", 0.6684, 0.0321, 0.7019], ["Si", 0.1347, 0.2994, 0.9293], ["Si", 0.2768, 0.1285, 0.7093], ["O", 0.8602, 0.4633, 0.9244], ["Si", 0.528, 0.2929, 0.8153], ["O", 0.1337, 0.7697, 0.9621], ["O", 0.452, 0.3793, 0.8257], ["Si", 0.7391, 0.467, 0.9068], ["O", 0.651, 0.6499, 0.6601], ["O", 0.7057, 0.8012, 0.6139], ["Si", 0.6977, 0.6666, 0.6281], ["O", 0.9138, 0.088, 0.8623], ["O", 0.6584, 0.7464, 0.9318], ["Si", 0.3315, 0.6209, 0.6852], ["O", 0.3814, 0.2118, 0.7345], ["O", 0.1724, 0.3092, 0.6136], ["O", 0.7831, 0.6303, 0.9065], ["Ge", 0.3311, 0.9833, 0.8053], ["Ge", 0.4196, 0.2293, 0.6507], ["O", 0.6926, 0.3664, 0.8212], ["O", 0.8371, 0.7781, 0.8109], ["Si", 0.8018, 0.7365, 0.9315], ["O", 0.6293, 0.0501, 0.8693], ["O", 0.2016, 0.9692, 0.9242], ["O", 0.1798, 0.2, 0.7079], ["Ge", 0.3669, 0.0363, 0.9382], ["O", 0.1818, 0.1968, 0.8429], ["O", 0.4243, 0.1277, 0.8264], ["O", 0.2008, 0.4183, 0.8146], ["Ge", 0.5327, 0.3589, 0.9508], ["O", 0.4226, 0.5468, 0.6936], ["Si", 0.6528, 0.1586, 0.6287], ["O", 0.7668, 0.4633, 0.7407], ["O", 0.4588, 0.0707, 0.9071], ["O", 0.9098, 0.7564, 0.7286], ["O", 0.142, 0.8365, 0.8101], ["O", 0.36, 0.1357, 0.6811], ["O", 0.728, 0.1208, 0.6523], ["O", 0.2788, 0.5766, 0.6534], ["O", 0.8199, 0.6869, 0.9613], ["O", 0.469, 0.9076, 0.7395], ["O", 0.0796, 0.4948, 0.6109], ["Si", 0.2692, 0.5643, 0.8985], ["Si", 0.6372, 0.7592, 0.7582], ["Ge", 0.2756, 0.3144, 0.8165], ["O", 0.5453, 0.019, 0.6127], ["O", 0.9649, 0.0468, 0.8115], ["O", 0.6661, 0.3399, 0.9651], ["Si", 0.5557, 0.8871, 0.7138], ["O", 0.6001, 0.5244, 0.611], ["Ge", 0.8235, 0.4445, 0.8464], ["O", 0.9497, 0.6443, 0.7793], ["O", 0.5721, 0.2425, 0.6384], ["O", 0.0759, 0.0098, 0.9662], ["O", 0.5889, 0.9304, 0.9176], ["O", 0.1779, 0.5702, 0.7], ["Ge", 0.0231, 0.5158, 0.6807], ["O", 0.5169, 0.2825, 0.7817], ["O", 0.4936, 0.48, 0.9634], ["Si", 0.7482, 0.4405, 0.7076], ["O", 0.2646, 0.2516, 0.7824], ["O", 0.4408, 0.3916, 0.6571], ["O", 0.4362, 0.7853, 0.6913], ["O", 0.0183, 0.4801, 0.9634], ["Ge", 0.0061, 0.8652, 0.7022], ["O", 0.6988, 0.9165, 0.826], ["Si", 0.018, 0.75, 0.6393], ["O", 0.9374, 0.3776, 0.8434], ["Si", 0.5362, 0.517, 0.6782], ["O", 0.4225, 0.8953, 0.8003], ["O", 0.7681, 0.2701, 0.6058], ["O", 0.1186, 0.1519, 0.9191], ["Si", 0.1355, 0.1653, 0.6281], ["O", 0.3194, 0.7303, 0.6113], ["O", 0.8164, 0.1889, 0.9629], ["Ge", 0.73, 0.9754, 0.8605], ["O", 0.9023, 0.5567, 0.6948], ["O", 0.7097, 0.2855, 0.6994], ["O", 0.6284, 0.8, 0.7266], ["O", 0.4426, 0.9737, 0.9611], ["O", 0.0184, 0.0248, 0.6138], ["O", 0.3796, 0.1873, 0.9584], ["Si", 0.0803, 0.0044, 0.9334], ["O", 0.0864, 0.6461, 0.6505], ["Si", 0.8112, 0.9119, 0.8056], ["Si", 0.364, 0.2005, 0.7674], ["O", 0.0013, 0.3101, 0.9194], ["O", 0.2914, 0.161, 0.6232], ["O", 0.575, 0.3778, 0.9163], ["O", 0.1795, 0.6242, 0.9142], ["O", 0.931, 0.6283, 0.8435], ["O", 0.3177, 0.655, 0.9628], ["O", 0.2149, 0.7251, 0.7653], ["O", 0.8594, 0.6784, 0.624], ["O", 0.2575, 0.4227, 0.9104], ["Si", 0.1048, 0.6899, 0.7901], ["O", 0.6799, 0.6389, 0.7622], ["O", 0.7314, 0.2091, 0.9125], ["O", 0.727, 0.4108, 0.8753], ["O", 0.9368, 0.9728, 0.6965], ["O", 0.6859, 0.8287, 0.8802], ["O", 0.1672, 0.3188, 0.9616], ["Si", 0.0237, 0.0702, 0.8435], ["O", 0.1288, 0.8308, 0.6157], ["O", 0.0332, 0.9305, 0.8523], ["O", 0.1775, 0.9609, 0.7146], ["O", 0.6269, 0.4747, 0.6981], ["O", 0.2956, 0.0334, 0.7739], ["O", 0.121, 0.5956, 0.8123], ["Ge", 0.3989, 0.8054, 0.7687], ["Si", 0.603, 0.0677, 0.9028], ["Ge", 0.8291, 0.6296, 0.7538], ["O", 0.7555, 0.8981, 0.7744], ["Ge", 0.1185, 0.4794, 0.8371], ["O", 0.9308, 0.8854, 0.9217], ["Si", 0.1979, 0.6127, 0.6298], ["Ge", 0.9717, 0.7878, 0.8311]]}, "structure_after_r2scan": {"lattice_angstrom": [[9.567, 5.524, 0.0], [-9.567, 5.524, 0.0], [0.0, 0.0, 48.583]], "sites_fractional": [["Ga", 0.0092, 0.5006, 0.5775], ["Ga", 0.162, 0.8317, 0.5789], ["Ga", 0.9984, 0.0039, 0.5775], ["Ga", 0.1666, 0.3355, 0.5775], ["Ga", 0.3334, 0.6745, 0.577], ["Ga", 0.3302, 0.1657, 0.5785], ["Ga", 0.5099, 0.5039, 0.5782], ["Ga", 0.6698, 0.833, 0.5786], ["Ga", 0.5005, 0.9974, 0.577], ["Ga", 0.6755, 0.327, 0.5773], ["Ga", 0.8334, 0.6671, 0.5761], ["Ga", 0.8253, 0.1766, 0.5761], ["N", 0.1654, 0.6712, 0.5629], ["N", 0.3302, 0.9988, 0.5664], ["N", 0.1697, 0.1683, 0.5638], ["N", 0.3387, 0.5047, 0.5663], ["N", 0.5046, 0.8335, 0.5643], ["N", 0.503, 0.3296, 0.5668], ["N", 0.6707, 0.6692, 0.5627], ["N", 0.8313, 0.0071, 0.5658], ["N", 0.6585, 0.1614, 0.5606], ["N", 0.838, 0.5012, 0.5661], ["N", 0.9969, 0.8352, 0.5646], ["N", 0.9995, 0.3317, 0.5635], ["Ga", 0.1664, 0.6677, 0.5237], ["Ga", 0.3329, 0.9997, 0.5249], ["Ga", 0.1674, 0.1668, 0.524], ["Ga", 0.3344, 0.5009, 0.5249], ["Ga", 0.5014, 0.8335, 0.5243], ["Ga", 0.5001, 0.3321, 0.5249], ["Ga", 0.6672, 0.6675, 0.5234], ["Ga", 0.8324, 0.0008, 0.5248], ["Ga", 0.6656, 0.1656, 0.5222], ["Ga", 0.8344, 0.5003, 0.5244], ["Ga", 1.0, 0.8337, 0.5242], ["Ga", 1.0, 0.3328, 0.5237], ["N", 0.0, 0.5, 0.5109], ["N", 0.1667, 0.8333, 0.5109], ["N", 0.0, 0.0, 0.5109], ["N", 0.1667, 0.3333, 0.5109], ["N", 0.3333, 0.6667, 0.5109], ["N", 0.3333, 0.1667, 0.5109], ["N", 0.5, 0.5, 0.5109], ["N", 0.6667, 0.8333, 0.5109], ["N", 0.5, 0.0, 0.5109], ["N", 0.6667, 0.3333, 0.5109], ["N", 0.8333, 0.6667, 0.5109], ["N", 0.8333, 0.1667, 0.5109], ["Ga", 0.0, 0.5, 0.4706], ["Ga", 0.1667, 0.8333, 0.4706], ["Ga", 0.0, 0.0, 0.4706], ["Ga", 0.1667, 0.3333, 0.4706], ["Ga", 0.3333, 0.6667, 0.4706], ["Ga", 0.3333, 0.1667, 0.4706], ["Ga", 0.5, 0.5, 0.4706], ["Ga", 0.6667, 0.8333, 0.4706], ["Ga", 0.5, 0.0, 0.4706], ["Ga", 0.6667, 0.3333, 0.4706], ["Ga", 0.8333, 0.6667, 0.4706], ["Ga", 0.8333, 0.1667, 0.4706], ["N", 0.1667, 0.6667, 0.4574], ["N", 0.3333, 1.0, 0.4574], ["N", 0.1667, 0.1667, 0.4574], ["N", 0.3333, 0.5, 0.4574], ["N", 0.5, 0.8333, 0.4574], ["N", 0.5, 0.3333, 0.4574], ["N", 0.6667, 0.6667, 0.4574], ["N", 0.8333, 1.0, 0.4574], ["N", 0.6667, 0.1667, 0.4574], ["N", 0.8333, 0.5, 0.4574], ["N", 0.0, 0.8333, 0.4574], ["N", 1.0, 0.3333, 0.4574], ["Ga", 0.1667, 0.6667, 0.4171], ["Ga", 0.3333, 1.0, 0.4171], ["Ga", 0.1667, 0.1667, 0.4171], ["Ga", 0.3333, 0.5, 0.4171], ["Ga", 0.5, 0.8333, 0.4171], ["Ga", 0.5, 0.3333, 0.4171], ["Ga", 0.6667, 0.6667, 0.4171], ["Ga", 0.8333, 1.0, 0.4171], ["Ga", 0.6667, 0.1667, 0.4171], ["Ga", 0.8333, 0.5, 0.4171], ["Ga", 0.0, 0.8333, 0.4171], ["Ga", 1.0, 0.3333, 0.4171], ["N", 0.0, 0.5, 0.404], ["N", 0.1667, 0.8333, 0.404], ["N", 0.0, 0.0, 0.404], ["N", 0.1667, 0.3333, 0.404], ["N", 0.3333, 0.6667, 0.404], ["N", 0.3333, 0.1667, 0.404], ["N", 0.5, 0.5, 0.404], ["N", 0.6667, 0.8333, 0.404], ["N", 0.5, 0.0, 0.404], ["N", 0.6667, 0.3333, 0.404], ["N", 0.8333, 0.6667, 0.404], ["N", 0.8333, 0.1667, 0.404], ["Ga", 0.0, 0.5, 0.3637], ["Ga", 0.1667, 0.8333, 0.3637], ["Ga", 0.0, 0.0, 0.3637], ["Ga", 0.1667, 0.3333, 0.3637], ["Ga", 0.3333, 0.6667, 0.3637], ["Ga", 0.3333, 0.1667, 0.3637], ["Ga", 0.5, 0.5, 0.3637], ["Ga", 0.6667, 0.8333, 0.3637], ["Ga", 0.5, 0.0, 0.3637], ["Ga", 0.6667, 0.3333, 0.3637], ["Ga", 0.8333, 0.6667, 0.3637], ["Ga", 0.8333, 0.1667, 0.3637], ["N", 0.1667, 0.6667, 0.3505], ["N", 0.3333, 1.0, 0.3505], ["N", 0.1667, 0.1667, 0.3505], ["N", 0.3333, 0.5, 0.3505], ["N", 0.5, 0.8333, 0.3505], ["N", 0.5, 0.3333, 0.3505], ["N", 0.6667, 0.6667, 0.3505], ["N", 0.8333, 1.0, 0.3505], ["N", 0.6667, 0.1667, 0.3505], ["N", 0.8333, 0.5, 0.3505], ["N", 0.0, 0.8333, 0.3505], ["N", 1.0, 0.3333, 0.3505], ["H", 0.3333, 1.0, 0.3295], ["H", 0.1667, 0.1667, 0.3295], ["H", 0.3333, 0.5, 0.3295], ["H", 0.5, 0.8333, 0.3295], ["H", 0.6667, 0.6667, 0.3295], ["H", 0.6667, 0.1667, 0.3295], ["H", 0.8333, 0.5, 0.3295], ["H", 0.0, 0.8333, 0.3295], ["H", 1.0, 0.3333, 0.3295], ["Ga", 0.001, 0.4977, 0.0011], ["Ga", 0.1615, 0.8254, 0.9989], ["Ga", 0.0092, 0.0016, 0.0001], ["Ga", 0.1665, 0.3342, 0.9985], ["Ga", 0.3324, 0.6639, 0.0002], ["Ga", 0.3319, 0.1662, 0.9992], ["Ga", 0.497, 0.4977, 0.0007], ["Ga", 0.6677, 0.834, 0.0051], ["Ga", 0.4937, 0.0006, 0.998], ["Ga", 0.6683, 0.3323, 0.0024], ["Ga", 0.8344, 0.6686, 0.9981], ["Ga", 0.8338, 0.173, 0.9992], ["N", 0.1672, 0.6645, 0.0144], ["N", 0.3267, 0.9975, 0.0123], ["N", 0.171, 0.1714, 0.0135], ["N", 0.3326, 0.4988, 0.0134], ["N", 0.5008, 0.8359, 0.0122], ["N", 0.4982, 0.3307, 0.0139], ["N", 0.666, 0.6662, 0.0131], ["N", 0.8377, 0.0026, 0.0112], ["N", 0.662, 0.1611, 0.0135], ["N", 0.8357, 0.5036, 0.013], ["N", 0.9984, 0.8304, 0.0133], ["N", 0.0009, 0.3315, 0.0139], ["Ga", 0.1664, 0.6666, 0.0535], ["Ga", 0.3316, 0.9997, 0.0526], ["Ga", 0.1684, 0.1684, 0.0531], ["Ga", 0.3323, 0.4992, 0.0531], ["Ga", 0.4981, 0.8339, 0.0533], ["Ga", 0.4988, 0.3321, 0.0535], ["Ga", 0.6669, 0.6649, 0.0536], ["Ga", 0.8359, 0.0023, 0.0531], ["Ga", 0.6654, 0.1652, 0.0532], ["Ga", 0.8345, 0.5014, 0.0531], ["Ga", 0.0001, 0.8323, 0.0529], ["Ga", 0.001, 0.3334, 0.0533], ["N", 0.0, 0.5, 0.0666], ["N", 0.1667, 0.8333, 0.0666], ["N", 0.0, 0.0, 0.0666], ["N", 0.1667, 0.3333, 0.0666], ["N", 0.3333, 0.6667, 0.0666], ["N", 0.3333, 0.1667, 0.0666], ["N", 0.5, 0.5, 0.0666], ["N", 0.6667, 0.8333, 0.0666], ["N", 0.5, 0.0, 0.0666], ["N", 0.6667, 0.3333, 0.0666], ["N", 0.8333, 0.6667, 0.0666], ["N", 0.8333, 0.1667, 0.0666], ["Ga", 0.0, 0.5, 0.1069], ["Ga", 0.1667, 0.8333, 0.1069], ["Ga", 0.0, 0.0, 0.1069], ["Ga", 0.1667, 0.3333, 0.1069], ["Ga", 0.3333, 0.6667, 0.1069], ["Ga", 0.3333, 0.1667, 0.1069], ["Ga", 0.5, 0.5, 0.1069], ["Ga", 0.6667, 0.8333, 0.1069], ["Ga", 0.5, 0.0, 0.1069], ["Ga", 0.6667, 0.3333, 0.1069], ["Ga", 0.8333, 0.6667, 0.1069], ["Ga", 0.8333, 0.1667, 0.1069], ["N", 0.1667, 0.6667, 0.1201], ["N", 0.3333, 1.0, 0.1201], ["N", 0.1667, 0.1667, 0.1201], ["N", 0.3333, 0.5, 0.1201], ["N", 0.5, 0.8333, 0.1201], ["N", 0.5, 0.3333, 0.1201], ["N", 0.6667, 0.6667, 0.1201], ["N", 0.8333, 1.0, 0.1201], ["N", 0.6667, 0.1667, 0.1201], ["N", 0.8333, 0.5, 0.1201], ["N", 0.0, 0.8333, 0.1201], ["N", 1.0, 0.3333, 0.1201], ["Ga", 0.1667, 0.6667, 0.1604], ["Ga", 0.3333, 1.0, 0.1604], ["Ga", 0.1667, 0.1667, 0.1604], ["Ga", 0.3333, 0.5, 0.1604], ["Ga", 0.5, 0.8333, 0.1604], ["Ga", 0.5, 0.3333, 0.1604], ["Ga", 0.6667, 0.6667, 0.1604], ["Ga", 0.8333, 1.0, 0.1604], ["Ga", 0.6667, 0.1667, 0.1604], ["Ga", 0.8333, 0.5, 0.1604], ["Ga", 0.0, 0.8333, 0.1604], ["Ga", 1.0, 0.3333, 0.1604], ["N", 0.0, 0.5, 0.1735], ["N", 0.1667, 0.8333, 0.1735], ["N", 0.0, 0.0, 0.1735], ["N", 0.1667, 0.3333, 0.1735], ["N", 0.3333, 0.6667, 0.1735], ["N", 0.3333, 0.1667, 0.1735], ["N", 0.5, 0.5, 0.1735], ["N", 0.6667, 0.8333, 0.1735], ["N", 0.5, 0.0, 0.1735], ["N", 0.6667, 0.3333, 0.1735], ["N", 0.8333, 0.6667, 0.1735], ["N", 0.8333, 0.1667, 0.1735], ["Ga", 0.0, 0.5, 0.2138], ["Ga", 0.1667, 0.8333, 0.2138], ["Ga", 0.0, 0.0, 0.2138], ["Ga", 0.1667, 0.3333, 0.2138], ["Ga", 0.3333, 0.6667, 0.2138], ["Ga", 0.3333, 0.1667, 0.2138], ["Ga", 0.5, 0.5, 0.2138], ["Ga", 0.6667, 0.8333, 0.2138], ["Ga", 0.5, 0.0, 0.2138], ["Ga", 0.6667, 0.3333, 0.2138], ["Ga", 0.8333, 0.6667, 0.2138], ["Ga", 0.8333, 0.1667, 0.2138], ["N", 0.1667, 0.6667, 0.227], ["N", 0.3333, 1.0, 0.227], ["N", 0.1667, 0.1667, 0.227], ["N", 0.3333, 0.5, 0.227], ["N", 0.5, 0.8333, 0.227], ["N", 0.5, 0.3333, 0.227], ["N", 0.6667, 0.6667, 0.227], ["N", 0.8333, 1.0, 0.227], ["N", 0.6667, 0.1667, 0.227], ["N", 0.8333, 0.5, 0.227], ["N", 0.0, 0.8333, 0.227], ["N", 1.0, 0.3333, 0.227], ["H", 0.3333, 1.0, 0.248], ["H", 0.1667, 0.1667, 0.248], ["H", 0.3333, 0.5, 0.248], ["H", 0.5, 0.8333, 0.248], ["H", 0.6667, 0.6667, 0.248], ["H", 0.6667, 0.1667, 0.248], ["H", 0.8333, 0.5, 0.248], ["H", 0.0, 0.8333, 0.248], ["H", 1.0, 0.3333, 0.248], ["O", 0.4843, 0.7114, 0.7728], ["O", 0.0112, 0.8207, 0.6681], ["Ge", 0.7894, 0.1976, 0.6855], ["O", 0.4405, 0.6809, 0.8982], ["Ge", 0.8703, 0.3183, 0.937], ["Ge", 0.1664, 0.6411, 0.95], ["O", 0.2257, 0.5542, 0.866], ["O", 0.942, 0.2097, 0.7008], ["O", 0.9256, 0.3623, 0.665], ["O", 0.0929, 0.1691, 0.6599], ["Si", 0.0331, 0.142, 0.6913], ["Si", 0.5946, 0.7953, 0.9078], ["O", 0.6679, 0.0349, 0.7023], ["Si", 0.14, 0.3039, 0.9294], ["Si", 0.2761, 0.1314, 0.7095], ["O", 0.8647, 0.4671, 0.9244], ["Si", 0.5336, 0.2982, 0.8151], ["O", 0.1417, 0.7757, 0.9623], ["O", 0.4595, 0.3862, 0.8255], ["Si", 0.7439, 0.4708, 0.9067], ["O", 0.649, 0.6525, 0.6606], ["O", 0.7021, 0.8023, 0.6144], ["Si", 0.6952, 0.6684, 0.6287], ["O", 0.9213, 0.0946, 0.8623], ["O", 0.6643, 0.7505, 0.9318], ["Si", 0.3296, 0.6236, 0.6857], ["O", 0.3824, 0.2149, 0.7344], ["O", 0.1699, 0.311, 0.6141], ["O", 0.7884, 0.6341, 0.9065], ["Ge", 0.3336, 0.9893, 0.8054], ["Ge", 0.4186, 0.2329, 0.6509], ["O", 0.698, 0.3705, 0.8211], ["O", 0.8405, 0.7831, 0.8111], ["Si", 0.8071, 0.74, 0.9315], ["O", 0.6363, 0.0556, 0.8695], ["O", 0.2064, 0.973, 0.9242], ["O", 0.1785, 0.2025, 0.7083], ["Ge", 0.3711, 0.0385, 0.9383], ["O", 0.1889, 0.2025, 0.8427], ["O", 0.4289, 0.1336, 0.8264], ["O", 0.2084, 0.4259, 0.8149], ["Ge", 0.5365, 0.3604, 0.9507], ["O", 0.4207, 0.5496, 0.6941], ["Si", 0.6511, 0.161, 0.6291], ["O", 0.7665, 0.4664, 0.7411], ["O", 0.4638, 0.0729, 0.9073], ["O", 0.9105, 0.7605, 0.7292], ["O", 0.1447, 0.8419, 0.8104], ["O", 0.3586, 0.1386, 0.6811], ["O", 0.7248, 0.1224, 0.6528], ["O", 0.2767, 0.579, 0.654], ["O", 0.8235, 0.6894, 0.9614], ["O", 0.471, 0.9123, 0.74], ["O", 0.0778, 0.497, 0.6115], ["Si", 0.2758, 0.5698, 0.8986], ["Si", 0.6389, 0.7639, 0.7587], ["Ge", 0.2832, 0.3217, 0.8166], ["O", 0.5428, 0.0217, 0.6132], ["O", 0.9709, 0.0516, 0.8114], ["O", 0.6683, 0.34, 0.9652], ["Si", 0.5554, 0.8899, 0.7142], ["O", 0.5975, 0.5259, 0.6117], ["Ge", 0.8286, 0.4489, 0.8463], ["O", 0.9513, 0.6487, 0.7797], ["O", 0.5712, 0.2461, 0.6387], ["O", 0.0806, 0.0131, 0.9663], ["O", 0.5959, 0.9346, 0.9177], ["O", 0.1755, 0.5721, 0.7004], ["Ge", 0.0211, 0.518, 0.681], ["O", 0.521, 0.2858, 0.7815], ["O", 0.4972, 0.4808, 0.9635], ["Si", 0.7466, 0.4429, 0.708], ["O", 0.2708, 0.2594, 0.7825], ["O", 0.4391, 0.3946, 0.6577], ["O", 0.4344, 0.7878, 0.6919], ["O", 0.0209, 0.4846, 0.9635], ["Ge", 0.0056, 0.8685, 0.7025], ["O", 0.7054, 0.9236, 0.8263], ["Si", 0.0164, 0.7524, 0.6396], ["O", 0.9446, 0.3845, 0.8435], ["Si", 0.5345, 0.5199, 0.6788], ["O", 0.4249, 0.9011, 0.8004], ["O", 0.7677, 0.271, 0.6063], ["O", 0.1236, 0.1562, 0.9193], ["Si", 0.1336, 0.1674, 0.6285], ["O", 0.3187, 0.7317, 0.6119], ["O", 0.8218, 0.1933, 0.963], ["Ge", 0.7374, 0.9816, 0.8608], ["O", 0.9009, 0.5592, 0.6953], ["O", 0.7085, 0.2879, 0.6999], ["O", 0.6281, 0.8029, 0.7271], ["O", 0.4452, 0.9757, 0.9614], ["O", 0.0172, 0.0263, 0.6144], ["O", 0.3842, 0.189, 0.9585], ["Si", 0.0854, 0.0086, 0.9335], ["O", 0.085, 0.6488, 0.651], ["Si", 0.8163, 0.9177, 0.8056], ["Si", 0.3676, 0.2057, 0.7674], ["O", 0.0068, 0.3152, 0.9195], ["O", 0.2903, 0.1651, 0.6236], ["O", 0.5798, 0.3809, 0.9161], ["O", 0.1863, 0.6299, 0.9144], ["O", 0.9354, 0.6333, 0.8438], ["O", 0.3193, 0.6543, 0.9632], ["O", 0.2172, 0.7303, 0.7657], ["O", 0.8572, 0.6806, 0.6246], ["O", 0.2633, 0.4279, 0.9106], ["Si", 0.1072, 0.6954, 0.7904], ["O", 0.6812, 0.6431, 0.7626], ["O", 0.7363, 0.213, 0.9128], ["O", 0.732, 0.4147, 0.8752], ["O", 0.9358, 0.9758, 0.697], ["O", 0.6938, 0.8343, 0.8802], ["O", 0.1712, 0.3223, 0.9617], ["Si", 0.0304, 0.0762, 0.8434], ["O", 0.1271, 0.8319, 0.616], ["O", 0.0388, 0.9361, 0.8524], ["O", 0.1771, 0.9639, 0.7148], ["O", 0.6251, 0.4774, 0.6986], ["O", 0.2966, 0.0386, 0.7741], ["O", 0.1254, 0.6026, 0.8126], ["Ge", 0.4009, 0.8102, 0.7691], ["Si", 0.6089, 0.0717, 0.9029], ["Ge", 0.8298, 0.6329, 0.7543], ["O", 0.7587, 0.9028, 0.7746], ["Ge", 0.1255, 0.4868, 0.8372], ["O", 0.936, 0.8893, 0.9219], ["Si", 0.1962, 0.6149, 0.6303], ["Ge", 0.9747, 0.7925, 0.8314]]}, "definitions": "The barrier for holes is the channel's valence edge less the insulator's, and that for electrons is the insulator's conduction edge less the channel's. By our own rule, the glass's valence edge passes over one filled level for every 20 anions, which in oxides usually puts it 0.2 to 0.7 eV under the highest, and with nitrogen can put it further. Its conduction edge passes over up to as many empty levels that are spread over fewer than ten atoms.", "run_times": ["r²SCAN and HSE06 on the channel's crystal (4 atoms): 11 s on 16 vCPUs (Intel Xeon).", "melt, quench and vibrations of the glass with PET-MAD, 6 runs (114 atoms): 1,279 to 2,424 s each on 4 vCPUs (AMD EPYC, Intel Xeon).", "r²SCAN relaxation of the glass in the DFT code, 6 runs (114 atoms): 92 to 279 s each on 16 vCPUs (AMD EPYC, Intel Xeon).", "levels of the glass in the DFT code, once with HSE06 and twice with dielectric-dependent PBE0, 6 runs (114 atoms): 265 to 495 s each on 16 vCPUs (AMD EPYC, Intel Xeon).", "melt and quench of the insulator on the channel with PET-MAD, 10 runs (297 atoms): 797 to 2,267 s each on 16 vCPUs (AMD EPYC, Intel Xeon).", "r²SCAN relaxation of the stack in the DFT code, 10 runs (387 atoms): 276 to 1,215 s each on 16 vCPUs (AMD EPYC, Intel Xeon)."]}